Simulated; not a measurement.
{"series": "Permittivity and gap: Ruddlesden–Popper Caₙ₊₁ZrₙO₃ₙ₊₁, stress-free", "what_changes": "n", "about": "These values are gathered from the members' own records, and the series may have further members that aren't given here. A pair of members is compared in the methods that have both. The methods disagree on it if two put it in opposite orders, each by more than any stated margin, and it's otherwise too close to tell if one is within that margin. Signs are counted likewise. A percentage is null where the mean size is within the margin. Agreement between methods doesn't show that they're right.", "quantities": [{"quantity": "1000 over the mean static permittivity", "methods_and_checks": ["DFT in VASP at 0 K, in small ordered cells, from structures that the learned potential PET-MAD proposed. Each functional has its own relaxations. A ferroelectric cell's permittivity is that of one frozen domain. So a dopant or strain that makes it more polar can lower it here, and yet raise it at room temperature, by bringing the Curie point nearer. No such permittivity has a check against measurements. Of the checks against measurements that bear on such cells, r²SCAN+rVV10 passed 2 and missed none, as the members' records say."], "members": [{"member": "1", "r²SCAN+rVV10": 49.7, "PBEsol": 46.1, "LDA": 49.8}, {"member": "2", "note": "By formal charges, its ions' shifts give a polarisation in µC/cm² of 15.3 in r²SCAN+rVV10, 15.6 in PBEsol and 16.3 in the LDA.", "r²SCAN+rVV10": 42.3, "PBEsol": 39.1, "LDA": 42.6}, {"member": "3", "note": "Its own record lists a doubt.", "r²SCAN+rVV10": 39.8, "PBEsol": 36.9, "LDA": 40.3}, {"member": "4", "note": "By formal charges, its ions' shifts give a polarisation in µC/cm² of 8.4 in r²SCAN+rVV10, 8.5 in PBEsol and 8.9 in the LDA.", "r²SCAN+rVV10": 36.6, "PBEsol": 33.7, "LDA": 36.5}, {"member": "∞, the perovskite", "r²SCAN+rVV10": 27.9, "PBEsol": 25.0, "LDA": 28.0}], "agreement": {"margin": 0.5, "all methods": {"on_each_member's_sign": {"agree": 5, "disagree": 0}, "on_each_pair's_order": {"agree": 10, "disagree": 0}}, "PBEsol against r²SCAN+rVV10": {"on_each_member's_sign": {"agree": 5, "disagree": 0}, "on_each_pair's_order": {"agree": 10, "disagree": 0}, "mean_difference": -3.1, "mean_absolute_difference_as_percent_of_the_mean_size": 7.9, "mean_absolute_difference_in_changes_between_members_as_percent_of_their_mean_size": 3.4}, "LDA against r²SCAN+rVV10": {"on_each_member's_sign": {"agree": 5, "disagree": 0}, "on_each_pair's_order": {"agree": 10, "disagree": 0}, "mean_difference": 0.18, "mean_absolute_difference_as_percent_of_the_mean_size": 0.6, "mean_absolute_difference_in_changes_between_members_as_percent_of_their_mean_size": 2.8}}}, {"quantity": "the permittivity between fields of ±1 MV/cm along the most polarisable axis", "methods_and_checks": ["DFT in VASP at 0 K, in small ordered cells, from structures that the learned potential PET-MAD proposed. Each functional has its own relaxations. For such cells it has no check against measurements."], "members": [{"member": "1", "r²SCAN+rVV10": 22.7, "PBEsol": 24.5, "LDA": 22.8}, {"member": "2", "r²SCAN+rVV10": 25.2, "PBEsol": 27.1, "LDA": 24.5}, {"member": "3", "note": "Its own record lists a doubt.", "r²SCAN+rVV10": 26.1, "PBEsol": 28.2, "LDA": 25.5}, {"member": "4", "r²SCAN+rVV10": 27.7, "PBEsol": 30.7, "LDA": 29.1}, {"member": "∞, the perovskite", "r²SCAN+rVV10": 49.1, "PBEsol": 56.1, "LDA": 50.4}], "agreement": {"margin": 1.5, "all methods": {"on_each_member's_sign": {"agree": 5, "disagree": 0}, "on_each_pair's_order": {"agree": 9, "disagree": 0, "too_close_to_tell": 1}}, "PBEsol against r²SCAN+rVV10": {"on_each_member's_sign": {"agree": 5, "disagree": 0}, "on_each_pair's_order": {"agree": 9, "disagree": 0, "too_close_to_tell": 1}, "mean_difference": 3.16, "mean_absolute_difference_as_percent_of_the_mean_size": 10.5, "mean_absolute_difference_in_changes_between_members_as_percent_of_their_mean_size": 20.8}, "LDA against r²SCAN+rVV10": {"on_each_member's_sign": {"agree": 5, "disagree": 0}, "on_each_pair's_order": {"agree": 9, "disagree": 0, "too_close_to_tell": 1}, "mean_difference": 0.3, "mean_absolute_difference_as_percent_of_the_mean_size": 2.7, "mean_absolute_difference_in_changes_between_members_as_percent_of_their_mean_size": 11.0}}}, {"quantity": "the gap, in eV", "methods_and_checks": ["DFT in VASP at 0 K, in small ordered cells, from structures that the learned potential PET-MAD proposed. Each functional has its own relaxations, but for the hybrids and any G₀W₀, which are on the r²SCAN+rVV10 structures. Of the checks against measurements that bear on such cells, HSE06 passed 1 and missed none, as the members' records say."], "members": [{"member": "1", "r²SCAN+rVV10": 4.47, "PBEsol": 3.93, "LDA": 3.94, "HSE06": 5.6, "dielectric-dependent hybrid": 6.26}, {"member": "2", "r²SCAN+rVV10": 4.58, "PBEsol": 4.02, "LDA": 4.04, "HSE06": 5.7, "dielectric-dependent hybrid": 6.25}, {"member": "3", "note": "Its own record lists a doubt.", "r²SCAN+rVV10": 4.65, "PBEsol": 4.11, "LDA": 4.13, "HSE06": 5.76, "dielectric-dependent hybrid": 6.28}, {"member": "4", "r²SCAN+rVV10": 4.61, "PBEsol": 4.06, "LDA": 4.08, "HSE06": 5.72, "dielectric-dependent hybrid": 6.2}, {"member": "∞, the perovskite", "r²SCAN+rVV10": 4.58, "PBEsol": 4.01, "LDA": 4.04, "HSE06": 5.68, "dielectric-dependent hybrid": 6.08}], "agreement": {"margin": 0.02, "all methods": {"on_each_member's_sign": {"agree": 5, "disagree": 0}, "on_each_pair's_order": {"agree": 4, "disagree": 3, "too_close_to_tell": 3}}, "PBEsol against r²SCAN+rVV10": {"on_each_member's_sign": {"agree": 5, "disagree": 0}, "on_each_pair's_order": {"agree": 9, "disagree": 0, "too_close_to_tell": 1}, "mean_difference": -0.552, "mean_absolute_difference_as_percent_of_the_mean_size": 12.1, "mean_absolute_difference_in_changes_between_members_as_percent_of_their_mean_size": 20.5}, "LDA against r²SCAN+rVV10": {"on_each_member's_sign": {"agree": 5, "disagree": 0}, "on_each_pair's_order": {"agree": 9, "disagree": 0, "too_close_to_tell": 1}, "mean_difference": -0.532, "mean_absolute_difference_as_percent_of_the_mean_size": 11.6, "mean_absolute_difference_in_changes_between_members_as_percent_of_their_mean_size": 12.8}, "HSE06 against r²SCAN+rVV10": {"on_each_member's_sign": {"agree": 5, "disagree": 0}, "on_each_pair's_order": {"agree": 8, "disagree": 0, "too_close_to_tell": 2}, "mean_difference": 1.11, "mean_absolute_difference_as_percent_of_the_mean_size": 24.3, "mean_absolute_difference_in_changes_between_members_as_percent_of_their_mean_size": 17.9}, "dielectric-dependent hybrid against r²SCAN+rVV10": {"on_each_member's_sign": {"agree": 5, "disagree": 0}, "on_each_pair's_order": {"agree": 4, "disagree": 3, "too_close_to_tell": 3}, "mean_difference": 1.64, "mean_absolute_difference_as_percent_of_the_mean_size": 35.7, "mean_absolute_difference_in_changes_between_members_as_percent_of_their_mean_size": 169.2}}}]}